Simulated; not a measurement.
{"formula": "Cs2EuTa6Cl18", "space_group": "R-3", "property": "magnetic ordering temperature, exchange couplings and magnons", "method": {"name": "r²SCAN+U (U = 5.4 eV on Eu) linear response, with a classical Monte Carlo", "program": "The DFT code and UppASD 6.0.2", "known_error": "In our tests its ordering temperature was within a fifth of the measured one for two antiferromagnetic insulators of Eu, but up to nearly twice it for two ferromagnetic ones and for MnF₂, and 14 to 41% too low for 9 of 12 insulators of 3d elements."}, "notes": ["These values belong to the calculated collinear order, which may well not be the real one, and another order would have others.", "The spins are turned slightly, with all the electrons free to relax, and the energy is mapped on E = −Σ J e·e over pairs of unit vectors, so a positive J favours parallel spins.", "The response is on a k-mesh of 27 points, with 282 empty bands and a smearing of 0.05 eV.", "The values leave out spin–orbit coupling.", "The remaining notes are on the crystal's structure and ground state.", "r²SCAN can make the volume of a compound of divalent Eu 5% too small.", "r²SCAN puts europium's filled 4f states too high, so the real gap may be much wider than r²SCAN's.", "The ground state's two gaps alone don't show whether spin–orbit coupling has inverted the bands.", "With spin–orbit coupling a gap in r²SCAN+rVV10 is usually too narrow, unless the bands are inverted, so it needn't be nearer the real one than the gap without.", "r²SCAN+rVV10 can choose the wrong magnetic order, or give one to a crystal that really has none."], "caution": "Some of these results are doubtful; see the notes after them.", "values": {"curie_temperature_K": null}, "structure": {"cell": {"a": 9.422, "c": 26.05}, "sites": [["Cs", "6c", 0, 0, 0.2766], ["Eu", "3a", 0, 0, 0], ["Ta", "18f", 0.0358, 0.1917, 0.5449], ["Cl", "18f", 0.025, 0.2578, 0.9366], ["Cl", "18f", 0.0425, 0.2296, 0.3921], ["Cl", "18f", 0.0601, 0.2523, 0.166]], "relaxed_in": "r²SCAN+rVV10", "starting_structure": "a guess, made by putting other elements into another crystal's structure, and relaxing or resizing it with learned potentials"}, "ground_state": {"method": "r²SCAN+rVV10", "program": "dft", "energy_above_hull_meV_per_atom": 0, "magnetic_order": "ferromagnetic", "kind_of_order_is_decided_in_this_method": false}, "notes_on_the_results": {"notes": ["In this calculation it is an insulator. Its spins are Eu 6.97 μB, with what they induce around them.", "No coupling reaches 0.01 meV, so its spins are as good as free, and there are no values.", "In our tests this response put near neighbours' couplings up to about 4 meV too far in favour of the order that it started from. With couplings as weak as these, that can decide whether the order is stable, and raise its temperature and its magnons' energies and speeds.", "The remaining notes are on the crystal's structure and ground state.", "The magnetic order is undecided, since the lowest states are too close to rank with confidence. The spins lie 9.4 Å or more apart and hardly couple, so they would be paramagnetic at all but the lowest temperatures."]}, "run_times": {"this_property": ["r²SCAN+U single point (27 atoms, 25 k-points, spin-polarised, light settings): 4 s on 16 vCPUs (AMD EPYC).", "r²SCAN+U single point with exchange couplings (27 atoms, 3×3×3 k-mesh, spin-polarised): 69 s on 16 vCPUs (AMD EPYC).", "Together these used 19 vCPU-minutes."]}}